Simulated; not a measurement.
{"material": "ScGa₂ on ZnO(0001)", "family": "contacts to zinc oxide and gallium oxide", "design": {"semiconductor": "ZnO", "face": "(0001)", "contact": "ScGa2"}, "name": "ScGa₂ on ZnO(0001)", "semiconductor": "ZnO", "semiconductor_face": "(0001)", "contact": "ScGa2", "contact_structure": "relaxed from COD 1523235", "contact_space_group": "Imma", "spin": "none, so any magnetic order is left out", "terminating_element": null, "segregated_element": null, "method": "Periodic cells of alternating semiconductor and contact, each with two interfaces and its own orientation of the contact, which takes the strain. The learned potential PET-MAD chose each cell's endings and arrangement. Our DFT code then relaxed all but the semiconductor's middle in r²SCAN (PAW, 480 eV). A barrier joins r²SCAN's Fermi level to the bulk's HSE06 band edges through the electrostatic potential in that middle, with spin–orbit coupling in the valence edge. It is the named face's, and the interface energy is the mean of that face's and the opposite one's. The interface energy is against the bulk semiconductor and the strained contact, whose strain energy is the learned potential's, at the chemical potentials given, which are in the middle of any range that is left free, and against the pure element for any added atoms. That with no reservoir has each cell at the potentials that favour it least, of those that the two crystals allow. A relaxation has settled once its forces are under 0.12 eV/Å and the next step promises under 0.03 eV, or once they are under 0.35 eV/Å and two steps have gained under 0.03 eV.", "check_against_measurements": {"summary": "This method failed its comparison with measurements on such contacts. Against published electron barriers of 28 contacts on ZnO and β-Ga₂O₃, it was 0.57 eV off (root mean square), and 0.28 eV too low on average. The difference between two contacts was 0.75 eV off, which is worse than the 0.25 eV of predicting none, as it makes barriers vary with the metal far more than measured ones do. Compounds and interface energies are unchecked. That comparison came before the search was made to favour stoichiometric faces, and a rerun of most of its cases was still worse than predicting none. The calculated gaps of ZnO and β-Ga₂O₃ are only 2.50 and 4.19 eV, against a measured 3.35 (as quoted in Allen's thesis, University of Canterbury, 2008) and 4.88 (as quoted by Mock et al., Physical Review B 96, 245205, 2017), so hole barriers are probably too low. So these values are this method's, and aren't known to be a real contact's.", "properties": {}}, "notes": ["on this polar face the barrier is rough, as the potential's slope in the semiconductor's middle is followed in a straight line to the face", "every interface is clean and at 0 K; the search lets the outer 3 to 4 Å of each crystal mix, which for a reactive metal can take up most or all of the contact, as that may be only 11 Å thick", "the search is short and can miss the lowest arrangement, and the barriers have no image lowering or band bending", "the k-mesh is shifted to leave out the zone's centre, so states at a band's very edge aren't sampled; a negative barrier means that the Fermi level lies in the band, and its size is rough", "VASP supplied the band edges' small steps from the k-mesh to the true extrema, and the spin–orbit shift", "in choosing the cells, any more or less O than a stoichiometric face has was priced at whichever end of the semiconductor's range of chemical potentials favours it least", "the search could add or remove outer atoms, so the element that meets the contact needn't be the one that usually ends this face"], "caution": "Some of these results are doubtful; see the notes after them.", "electron_barrier_eV": -0.89, "hole_barrier_eV": 3.39, "hse06_band_gap_eV": 2.5, "interface_energy_J_per_m2": -2.24, "interface_energy_with_no_reservoir_J_per_m2": -0.14, "values_are": "means over the cells", "cells_without_a_result": 0, "barrier_standard_error_eV": 0.27, "barrier_standard_error_is": "from the 0.27 eV by which such a contact's cells usually scatter", "chemical_potentials_against_the_elements_eV": {"Zn": -1.64, "O": -1.64, "Sc": -0.96, "Ga": -0.48}, "cells": [{"contact_face": "(010)", "contact_strains_percent": [4.8, -5.7], "area_angstrom2": 63.6, "formula": "Ga27O63Sc19Zn56", "electron_barrier_eV": -0.89, "hole_barrier_eV": 3.39, "interface_energy_J_per_m2": -2.24, "rough_electron_barrier_at_the_opposite_face_eV": -0.17, "depth_of_the_deepest_atom_whose_bonding_differs_from_the_bulks_angstrom": 5.1, "k_mesh": [4, 4, 1], "largest_force_eV_per_angstrom": 0.104, "relaxation_settled": true, "thickest_mixed_layer_angstrom": 0.7, "contact_atoms": 46, "contact_atoms_over_3.6_angstrom_from_the_semiconductors": 23, "structure_from_the_learned_potential": {"lattice_angstrom": [[-1.619, 8.415, 0.0], [-6.478, -5.61, 0.0], [1.051, 1.724, 36.036]], "species": ["Ga", "Ga", "Ga", "Ga", "Ga", "Ga", "Ga", "Ga", "Ga", "Ga", "Ga", "Sc", "Sc", "Sc", "Sc", "Sc", "Zn", "O", "O", "O", "O", "O", "O", "O", "Zn", "Zn", "Zn", "Zn", "Zn", "Zn", "O", "O", "O", "O", "O", "O", "O", "Zn", "Zn", "Zn", "Zn", "Zn", "Zn", "Zn", "O", "O", "O", "O", "O", "O", "O", "Zn", "Zn", "Zn", "Zn", "Zn", "Zn", "Zn", "O", "O", "O", "O", "O", "O", "O", "Zn", "Zn", "Zn", "Zn", "Zn", "Zn", "Zn", "O", "O", "O", "O", "O", "O", "O", "Zn", "Zn", "Zn", "Zn", "Zn", "Zn", "Zn", "O", "O", "O", "O", "O", "O", "O", "Zn", "Zn", "Zn", "Zn", "Zn", "Zn", "Zn", "O", "O", "O", "O", "O", "O", "O", "Zn", "Zn", "Zn", "Zn", "Zn", "Zn", "Zn", "Zn", "Zn", "Zn", "Zn", "Zn", "O", "O", "O", "O", "O", "O", "Zn", "Zn", "O", "Sc", "Sc", "Sc", "O", "O", "O", "O", "O", "Sc", "O", "O", "Sc", "Sc", "Ga", "Ga", "Ga", "Ga", "Ga", "Ga", "Ga", "Ga", "Sc", "Sc", "Sc", "Sc", "Ga", "Ga", "Ga", "Ga", "Ga", "Ga", "Ga", "Ga", "Sc", "Sc", "Sc", "Sc"], "cartesian_positions_angstrom": [[2.049, 0.985, -18.958], [-7.457, 2.299, -17.362], [0.702, 5.915, -18.53], [-4.13, -1.999, -18.352], [-4.824, 2.596, -14.778], [-0.873, 1.284, -15.192], [-7.38, 2.16, -14.589], [-6.806, -2.035, -14.086], [-4.06, 5.064, -14.334], [-3.195, 0.69, -14.305], [-4.312, -1.668, -14.16], [-6.029, 4.115, -12.565], [-5.132, 0.613, -12.264], [-3.025, 2.93, -12.2], [-1.96, 5.845, -12.597], [-0.999, 0.57, -12.408], [-3.337, -1.806, -11.88], [-1.477, -1.178, -11.861], [-4.924, 2.6, -11.608], [-6.894, 0.565, -11.315], [-5.81, -4.774, -11.215], [-1.852, 1.765, -11.033], [-2.665, 4.543, -11.157], [-4.024, -0.1, -10.808], [-6.588, 2.167, -10.188], [-4.624, 5.026, -10.086], [-6.53, -3.278, -10.108], [-1.067, 4.556, -10.034], [-5.114, -1.384, -9.859], [-2.586, 0.564, -9.643], [-6.473, 1.904, -8.302], [-4.795, 4.652, -8.209], [-6.506, -3.774, -8.187], [-1.73, -0.792, -8.319], [-3.183, 1.761, -8.153], [-1.616, 4.752, -8.162], [-4.846, -1.003, -7.97], [-0.059, -0.027, -7.566], [-3.224, 5.743, -7.591], [-4.781, 2.76, -7.597], [-6.464, 0.051, -7.487], [-1.646, 2.837, -7.517], [-4.855, -2.939, -7.459], [-3.283, -0.052, -7.276], [-4.855, -2.846, -5.518], [-6.481, 0.026, -5.542], [-3.247, -0.005, -5.385], [-4.853, 2.805, -5.624], [0.005, -0.014, -5.604], [-1.619, 2.82, -5.555], [-3.237, 5.637, -5.623], [-6.501, -3.762, -4.898], [-1.633, 4.693, -4.908], [-4.902, -0.973, -4.879], [-6.462, 1.899, -4.899], [-1.586, -0.948, -4.874], [-3.244, 1.907, -4.885], [-4.824, 4.665, -4.907], [-6.478, -3.74, -2.929], [-1.619, 4.675, -2.929], [-4.858, -0.935, -2.929], [-6.478, 1.87, -2.929], [-1.619, -0.935, -2.929], [-3.239, 1.87, -2.929], [-4.858, 4.675, -2.929], [-4.858, -2.805, -2.296], [-6.478, 0.0, -2.296], [-3.239, 0.0, -2.296], [-4.858, 2.805, -2.296], [0.0, 0.0, -2.296], [-1.619, 2.805, -2.296], [-3.239, 5.61, -2.296], [-4.858, -2.805, -0.316], [-6.478, 0.0, -0.316], [-3.239, 0.0, -0.316], [-4.858, 2.805, -0.316], [0.0, 0.0, -0.316], [-1.619, 2.805, -0.316], [-3.239, 5.61, -0.316], [-6.478, -3.74, 0.316], [-1.619, 4.675, 0.316], [-4.858, -0.935, 0.316], [-6.478, 1.87, 0.316], [-1.619, -0.935, 0.316], [-3.239, 1.87, 0.316], [-4.858, 4.675, 0.316], [-6.478, -3.74, 2.296], [-1.619, 4.675, 2.296], [-4.858, -0.935, 2.296], [-6.478, 1.87, 2.296], [-1.619, -0.935, 2.296], [-3.239, 1.87, 2.296], [-4.858, 4.675, 2.296], [-4.858, -2.805, 2.929], [-6.478, 0.0, 2.929], [-3.239, 0.0, 2.929], [-4.858, 2.805, 2.929], [0.0, 0.0, 2.929], [-1.619, 2.805, 2.929], [-3.239, 5.61, 2.929], [-4.861, -2.745, 4.906], [-6.534, -0.027, 4.967], [-3.261, -0.001, 4.93], [-4.836, 2.778, 4.935], [0.026, 0.003, 4.916], [-1.656, 2.808, 4.934], [-3.23, 5.604, 4.955], [-6.465, -3.72, 5.407], [-1.653, 4.657, 5.601], [-4.886, -0.902, 5.568], [-6.474, 1.844, 5.508], [-1.614, -0.917, 5.453], [-3.22, 1.83, 5.61], [-4.898, 4.679, 5.431], [-4.503, 2.653, 7.647], [-7.999, 2.87, 7.967], [-1.841, 2.511, 7.786], [-3.472, 5.711, 7.941], [-3.216, 0.146, 8.004], [-6.514, -3.694, 7.391], [-4.988, 4.621, 7.435], [-4.897, -0.852, 7.61], [-1.566, -0.854, 7.468], [-6.352, 1.879, 7.547], [-1.748, 4.598, 7.786], [-4.945, -2.752, 8.061], [-6.52, 0.059, 8.285], [-3.842, 3.179, 9.514], [-5.639, 3.44, 10.282], [-2.319, 7.279, 10.771], [-2.229, 4.319, 10.059], [-6.078, -5.307, 9.988], [-4.849, -2.923, 10.09], [-7.36, 0.196, 10.186], [-2.92, -0.204, 10.038], [-3.593, 5.847, 10.019], [-3.264, 1.563, 10.797], [-5.244, 1.595, 10.772], [-1.462, 2.442, 9.922], [-3.56, -1.821, 11.124], [-6.464, -3.613, 11.12], [-6.333, 0.49, 11.828], [-4.658, -0.162, 13.448], [-5.771, 4.065, 13.148], [-0.967, 7.768, 13.38], [-5.742, -2.451, 13.841], [-1.982, 0.314, 13.069], [-3.375, 4.742, 12.862], [-1.693, 2.962, 13.093], [-5.874, -0.386, 16.077], [-3.821, 2.142, 14.786], [-5.153, -4.748, 15.826], [-2.978, -1.951, 14.626], [-0.917, 2.757, 15.868], [-1.72, 6.85, 15.626], [-1.654, 0.398, 15.669], [-2.669, 4.575, 15.568], [-7.288, 1.646, 17.955], [-7.233, -2.458, 18.429], [-3.408, 3.888, 18.662], [-5.522, -0.338, 18.818], [-4.791, 1.856, 20.324], [-3.504, -2.042, 19.848], [-1.444, 5.407, 20.057], [-0.909, 0.397, 19.743]]}, "structure_relaxed_in_r2scan": {"lattice_angstrom": [[-1.619, 8.415, 0.0], [-6.478, -5.61, 0.0], [1.107, 1.7, 36.03]], "species": ["Ga", "Ga", "Ga", "Ga", "Ga", "Ga", "Ga", "Ga", "Ga", "Ga", "Ga", "Sc", "Sc", "Sc", "Sc", "Sc", "Zn", "O", "O", "O", "O", "O", "O", "O", "Zn", "Zn", "Zn", "Zn", "Zn", "Zn", "O", "O", "O", "O", "O", "O", "O", "Zn", "Zn", "Zn", "Zn", "Zn", "Zn", "Zn", "O", "O", "O", "O", "O", "O", "O", "Zn", "Zn", "Zn", "Zn", "Zn", "Zn", "Zn", "O", "O", "O", "O", "O", "O", "O", "Zn", "Zn", "Zn", "Zn", "Zn", "Zn", "Zn", "O", "O", "O", "O", "O", "O", "O", "Zn", "Zn", "Zn", "Zn", "Zn", "Zn", "Zn", "O", "O", "O", "O", "O", "O", "O", "Zn", "Zn", "Zn", "Zn", "Zn", "Zn", "Zn", "O", "O", "O", "O", "O", "O", "O", "Zn", "Zn", "Zn", "Zn", "Zn", "Zn", "Zn", "Zn", "Zn", "Zn", "Zn", "Zn", "O", "O", "O", "O", "O", "O", "Zn", "Zn", "O", "Sc", "Sc", "Sc", "O", "O", "O", "O", "O", "Sc", "O", "O", "Sc", "Sc", "Ga", "Ga", "Ga", "Ga", "Ga", "Ga", "Ga", "Ga", "Sc", "Sc", "Sc", "Sc", "Ga", "Ga", "Ga", "Ga", "Ga", "Ga", "Ga", "Ga", "Sc", "Sc", "Sc", "Sc"], "cartesian_positions_angstrom": [[2.095, 0.996, -18.753], [-7.464, 2.332, -17.208], [0.647, 5.994, -18.718], [-4.116, -1.997, -18.374], [-4.884, 2.632, -14.994], [-0.922, 1.228, -15.228], [-7.363, 2.158, -14.538], [-6.782, -2.199, -13.805], [-4.052, 4.987, -14.437], [-3.248, 0.754, -14.346], [-4.295, -1.645, -14.123], [-6.056, 4.164, -12.554], [-5.198, 0.61, -12.278], [-3.017, 2.918, -12.164], [-1.996, 5.822, -12.584], [-0.98, 0.602, -12.434], [-3.332, -1.704, -11.894], [-1.46, -1.158, -11.848], [-4.962, 2.596, -11.701], [-6.933, 0.542, -11.254], [-5.813, -4.792, -11.172], [-1.869, 1.738, -10.984], [-2.734, 4.546, -11.071], [-4.078, -0.066, -10.786], [-6.619, 2.165, -10.187], [-4.538, 5.072, -10.118], [-6.58, -3.287, -10.13], [-1.038, 4.585, -10.052], [-5.03, -1.495, -9.89], [-2.619, 0.548, -9.637], [-6.467, 1.902, -8.304], [-4.774, 4.65, -8.236], [-6.5, -3.772, -8.176], [-1.73, -0.796, -8.317], [-3.176, 1.748, -8.122], [-1.601, 4.748, -8.162], [-4.839, -1.008, -7.985], [-0.055, -0.025, -7.578], [-3.213, 5.736, -7.599], [-4.774, 2.762, -7.614], [-6.443, 0.04, -7.504], [-1.632, 2.838, -7.525], [-4.841, -2.941, -7.476], [-3.284, -0.072, -7.267], [-4.851, -2.849, -5.526], [-6.472, 0.028, -5.545], [-3.24, -0.009, -5.374], [-4.847, 2.807, -5.623], [0.005, -0.016, -5.603], [-1.614, 2.825, -5.553], [-3.236, 5.633, -5.618], [-6.495, -3.763, -4.906], [-1.624, 4.699, -4.914], [-4.899, -0.976, -4.883], [-6.457, 1.9, -4.906], [-1.579, -0.951, -4.877], [-3.239, 1.908, -4.892], [-4.823, 4.664, -4.912], [-6.478, -3.74, -2.929], [-1.619, 4.675, -2.929], [-4.858, -0.935, -2.929], [-6.478, 1.87, -2.929], [-1.619, -0.935, -2.929], [-3.239, 1.87, -2.929], [-4.858, 4.675, -2.929], [-4.858, -2.805, -2.296], [-6.478, 0.0, -2.296], [-3.239, 0.0, -2.296], [-4.858, 2.805, -2.296], [0.0, 0.0, -2.296], [-1.619, 2.805, -2.296], [-3.239, 5.61, -2.296], [-4.858, -2.805, -0.316], [-6.478, 0.0, -0.316], [-3.239, 0.0, -0.316], [-4.858, 2.805, -0.316], [0.0, 0.0, -0.316], [-1.619, 2.805, -0.316], [-3.239, 5.61, -0.316], [-6.478, -3.74, 0.316], [-1.619, 4.675, 0.316], [-4.858, -0.935, 0.316], [-6.478, 1.87, 0.316], [-1.619, -0.935, 0.316], [-3.239, 1.87, 0.316], [-4.858, 4.675, 0.316], [-6.478, -3.74, 2.296], [-1.619, 4.675, 2.296], [-4.858, -0.935, 2.296], [-6.478, 1.87, 2.296], [-1.619, -0.935, 2.296], [-3.239, 1.87, 2.296], [-4.858, 4.675, 2.296], [-4.858, -2.805, 2.929], [-6.478, 0.0, 2.929], [-3.239, 0.0, 2.929], [-4.858, 2.805, 2.929], [0.0, 0.0, 2.929], [-1.619, 2.805, 2.929], [-3.239, 5.61, 2.929], [-4.887, -2.754, 4.897], [-6.56, 0.006, 4.951], [-3.278, 0.031, 4.93], [-4.86, 2.79, 4.942], [0.02, 0.01, 4.911], [-1.67, 2.828, 4.951], [-3.242, 5.626, 4.938], [-6.486, -3.722, 5.448], [-1.666, 4.682, 5.634], [-4.922, -0.898, 5.516], [-6.492, 1.863, 5.563], [-1.623, -0.899, 5.447], [-3.249, 1.861, 5.638], [-4.897, 4.702, 5.432], [-4.53, 2.731, 7.719], [-8.064, 2.857, 8.1], [-1.866, 2.54, 7.82], [-3.471, 5.8, 8.014], [-3.312, 0.17, 7.915], [-6.54, -3.714, 7.431], [-4.955, 4.697, 7.414], [-4.978, -0.862, 7.518], [-1.625, -0.786, 7.443], [-6.375, 1.916, 7.606], [-1.802, 4.623, 7.77], [-4.951, -2.747, 8.054], [-6.555, 0.053, 8.287], [-3.957, 3.279, 9.565], [-5.743, 3.401, 10.405], [-2.02, 7.091, 11.222], [-2.321, 4.312, 10.128], [-6.169, -5.416, 10.112], [-4.832, -2.982, 10.059], [-7.244, -0.022, 10.221], [-3.408, -0.19, 9.832], [-3.42, 6.063, 10.071], [-3.33, 1.506, 10.748], [-5.302, 1.584, 10.813], [-1.57, 2.414, 9.857], [-3.526, -1.761, 11.042], [-6.529, -3.602, 11.047], [-6.087, 0.122, 11.717], [-4.534, -0.126, 13.484], [-5.805, 4.045, 13.166], [-0.245, 7.263, 13.679], [-5.675, -2.473, 13.81], [-2.043, 0.277, 12.992], [-3.313, 4.757, 12.962], [-1.67, 2.933, 13.041], [-5.944, -0.314, 15.942], [-3.84, 2.344, 14.674], [-5.172, -4.639, 15.981], [-2.923, -1.966, 14.711], [-0.96, 2.832, 15.712], [-1.723, 6.964, 15.76], [-1.658, 0.457, 15.595], [-2.67, 4.667, 15.803], [-7.248, 1.66, 18.147], [-6.736, -2.484, 18.17], [-3.015, 3.512, 18.533], [-5.445, -0.216, 18.581], [-4.824, 1.741, 20.29], [-3.708, -1.872, 19.952], [-1.265, 5.226, 20.015], [-0.915, 0.378, 19.75]]}}], "notes_on_the_results": {"notes": ["in cell 1 one or more of the contact's atoms have at least four O neighbours, as in their oxide, which the mixed layer's thickness can miss; the barrier is that of this reacted interface", "in cell 1 the two interfaces together hold much more O than the semiconductor's formula gives, as the search could add and remove atoms; a real contact with less O to draw on could have another barrier", "at electron barriers under 0.37 eV the Fermi level is inside r²SCAN's own conduction band, whose electrons may hold the barrier up", "a negative interface energy may mean that the two crystals gain by reacting, or may come from where a free chemical potential was put in its range. The barrier is that of the arrangements found, and another search could give a different one", "the search could add or remove atoms at the chemical potentials given, as if from a reservoir, and the interface energy includes what that gained; had the two crystals been their only source, with pure elements left over, the same cells would give −0.14 J/m², or less if those elements reacted in turn", "in cell 1 the thin contact has sheared, changed its structure or lost its order, as most atoms in its middle have left its crystal's sites, and the interface energy includes what that gained"]}, "run_times": ["structure search with the learned potential PET-MAD (165 atoms): 1,095 s on 16 vCPUs (AMD EPYC).", "r²SCAN relaxation in our DFT code (165 atoms): 158 s on 16 vCPUs (AMD EPYC).", "r²SCAN single point in our DFT code (165 atoms): 1,616 s on 16 vCPUs (Intel Xeon)."]}